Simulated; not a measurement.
{"title": "The residual resistivity of Al2Y (C15) with a long-range order of 0.01", "composition, at.%": {"Y": 33.3, "Al": 66.7}, "the perfect crystal": "Al2Y (C15), Fd-3m (227)", "series": ["The residual resistivity of Al2Y (C15) as it loses its order", "The residual resistivity of aluminides with a long-range order of about 0"], "method": "The Kubo–Greenwood formula, summed by our own script on the levels and velocities of plane-wave PAW DFT in VASP 6.6.1, in r²SCAN, PBEsol and LDA, all on structures that PBEsol relaxed at 400 eV on 2×2×2 k-points. Each method has one self-consistent run on each cell, on 8 other inequivalent k-points, at 400 eV, with a Gaussian smearing of 0.1 eV and the PBE PAW datasets Al and Y_sv. The runs have no spin, and no moments were tried. A periodic cell conducts perfectly by itself, so each one's conductivity, as a mean over directions, was summed with an added scattering rate η of 0.1 to 0.5 eV (a Lorentzian's half width), and fitted to 1/(ρ + aη) + cη. The result is the cells' mean ρ, and the extrapolation is our own. The atoms are at rest, so it leaves out phonons, as well as grain boundaries, surfaces, spin–orbit coupling and localisation beyond the cell.", "structures found by": "Three supercells of different shapes each had 68 Y and 136 Al sites. In each, 45 random atoms of each element swapped places. The long-range order is 1 less the shares of each element's sites that hold the other, so that 0 is random. Each cell was shaken and relaxed on the learned potential PET-MAD, and PBEsol then relaxed its atoms and its cell. The disorder is frozen in, and wasn't annealed. We didn't calculate whether the crystal would hold so much, or would hold it in this form, so a real film may instead have other defects, clusters or a second phase.", "our tests": "We compared about 680 of our results with about 3 defects for each 100 sites, in PBEsol, with the dilute limit by another method and program, which they needn't match exactly. In hosts with ample carriers, about 530 defects with no spin gave a median of 0.99 times that limit, with four fifths between 0.78 and 1.22 times, and all between 0.3 and 2.5. Another 70 weak scatterers, whose limit is under 5 µΩ·cm, gave 0.8 to 2.3 times, and 34 that were run with spin 0.2 to 1.9. In semimetals and other hosts with few carriers, 46 gave 0.1 to 3.3 times. That leaves out the cases that we call unresolved and ten whose guests lay in another place, and no larger amount was compared. The functionals share these errors, so their spread is no bound on them.", "lab check": "This method narrowly passed its lab check on crystals. r²SCAN (or PBEsol, for three with moments) was off by a factor of 1.32 on average, where our limit for passing is 1.35, against the measured residual resistivities of 21 crystals with 2 to 26% of vacancies or solutes. It gave 0.6 to 1.3 times the measured value, but 3.5 times for one nitride whose perfect crystal is unstable. It put in the right order all ten pairs that differ only in amount, and whose measured values differ by over 20%. None had interstitials or exchanged atoms, and none was of NiAl, TiN, Ru, Mo, Rh or Ir.", "doubts": ["Some of these results are doubtful; see the notes after them."], "results": {"r²SCAN": {"the residual resistivity, in µΩ·cm": 157, "the same from each cell alone, µΩ·cm": [151, 162, 159], "the same from η of 0.2 to 0.6 eV, µΩ·cm": 157, "states at the Fermi level, per eV and atom": 0.54, "the perfect crystal's states there": 0.59, "energy over the perfect crystal, eV per atom": 0.293}, "PBEsol": {"the residual resistivity, in µΩ·cm": 151, "the same from each cell alone, µΩ·cm": [146, 157, 152], "the same from η of 0.2 to 0.6 eV, µΩ·cm": 151, "states at the Fermi level, per eV and atom": 0.61, "the perfect crystal's states there": 0.71, "energy over the perfect crystal, eV per atom": 0.272}, "LDA": {"the residual resistivity, in µΩ·cm": 152, "the same from each cell alone, µΩ·cm": [146, 157, 152], "the same from η of 0.2 to 0.6 eV, µΩ·cm": 151, "states at the Fermi level, per eV and atom": 0.61, "the perfect crystal's states there": 0.73, "energy over the perfect crystal, eV per atom": 0.273}}, "the methods' range, as % of their mean": 4, "each element's rough share of the states at the Fermi level within the atoms' spheres, in r²SCAN, %": {"Y": 80, "Al": 20}, "the relaxed cells, in PBEsol": {"density, g/cm³": 3.71, "the perfect crystal's density, g/cm³": 3.98, "swelling over the perfect crystal with as many sites, % by volume (unsure by 0.5 points or more)": 7.4, "the largest principal strain of any cell against the perfect crystal, at equal volumes, % (unsure by up to 2 points)": 4.1, "rms move of the atoms from their sites, Å": 1.4, "shortest and typical distance from an atom of the first element to the nearest of the second, Å": {"Y–Y": [2.99, 3.39], "Y–Al": [2.82, 2.96], "Al–Al": [2.47, 2.65]}}, "the first cell": {"vectors, Å": [[4.119, -12.309, 7.943], [-12.254, -8.071, -3.818], [8.075, -7.899, -15.341]], "atoms, Å": [["Al", 1.93, -14.49, -14.49], ["Al", 2.82, -11.09, -11.99], ["Al", 1.78, -13.44, -12.06], ["Al", 5.25, -10.23, -13.25], ["Al", 3.68, -10.21, -8.72], ["Al", 7.45, -8.84, -14.15], ["Al", -5.47, -15.06, -15.96], ["Al", 7.08, -9.45, -11.38], ["Al", -2.45, -17.96, -15.78], ["Al", 2.85, -15.77, -8.66], ["Al", 1.69, -17.6, -7.1], ["Al", 4.58, -16.77, -10.34], ["Al", 6.54, -11.67, -7.62], ["Al", 8.51, -13.78, -7.82], ["Al", -0.5, -18.11, -13.8], ["Al", 8.12, -11.89, -11.98], ["Al", -0.59, -14.43, -13.05], ["Al", 0.28, -15.99, -8.69], ["Al", 2.76, -22.08, -5.36], ["Al", 3.45, -19.34, -4.71], ["Al", -1.98, -9.1, -10.83], ["Al", 1.08, -9.11, -12.35], ["Al", 5.05, -19.5, -2.52], ["Al", 6.38, -19.01, -5.19], ["Al", 4.21, -20.73, -7.08], ["Al", 8.56, -15.12, -4.13], ["Al", 7.09, -17.88, -2.02], ["Al", 8.72, -17.79, -4.08], ["Al", -3.29, -23.93, -5.42], ["Al", -1.6, -22.61, -9.82], ["Al", -1.69, -21.41, -7.16], ["Al", -3.92, -14.7, -10.66], ["Al", -0.66, -13.85, -7.15], ["Al", 1.32, -9.67, -9.54], ["Al", -0.02, -11.34, -11.27], ["Al", 4.63, -9.77, -6.3], ["Al", 6.2, -9.18, -8.79], ["Al", -6.55, -15.38, -10.6], ["Al", 5.6, -6.33, -9.42], ["Al", -1.05, -22.53, -4.73], ["Al", -3.06, -19.91, -9.99], ["Al", -0.25, -14.89, -4.65], ["Al", 1.64, -17.2, -4.57], ["Al", 1.82, -15.37, -2.73], ["Al", -0.8, -17.01, -6.22], ["Al", 3.56, -11.59, -4.62], ["Al", 5.69, -10.58, -3.48], ["Al", -5.25, -16.42, -6.84], ["Al", 4.02, -12.28, -7.15], ["Al", -5.46, -14.34, -8.41], ["Al", -4.39, -17.32, -4.44], ["Al", -2.47, -15.96, -8.21], ["Al", -2.24, -20.18, -4.45], ["Al", 3.54, -15.72, -0.62], ["Al", -1.65, -5.83, -6.9], ["Al", 4.89, -17.83, -0.45], ["Al", 2.45, -15.25, 1.86], ["Al", 6.27, -15.38, -1.67], ["Al", -5.7, -19.47, -4.69], ["Al", -4.37, -21.42, -5.94], ["Al", -1.35, -9.39, -5.76], ["Al", -3.72, -12.35, -9.02], ["Al", -1.04, -6.03, -3.93], ["Al", 0.88, -7.8, -4.97], ["Al", 1.31, -6.76, -2.5], ["Al", -0.08, -8.03, -7.85], ["Al", -8.19, -13.24, -8.99], ["Al", -6.2, -11.7, -7.71], ["Al", -3.57, -22.17, -3.29], ["Al", 7.27, -16.39, 0.55], ["Al", -3.69, -10.94, -6.74], ["Al", -2.81, -8.42, -7.81], ["Al", -3.28, -7.57, -5.28], ["Al", -3.74, -15.85, -2.5], ["Al", -0.08, -11.47, -1.74], ["Al", -1.0, -12.68, 0.43], ["Al", 0.81, -10.79, 0.78], ["Al", 1.47, -12.81, -3.42], ["Al", 2.92, -9.27, 0.75], ["Al", -7.36, -16.93, -5.07], ["Al", -5.99, -15.01, -3.56], ["Al", -6.7, -14.26, -6.04], ["Al", -3.72, -10.5, -4.15], ["Al", -4.09, -13.15, -2.9], ["Al", -2.56, -11.56, -1.74], ["Al", -1.97, -18.37, 3.07], ["Al", -3.86, -18.8, 0.93], ["Al", -0.94, -16.49, 4.83], ["Al", 0.62, -17.22, 2.71], ["Al", 0.93, -12.98, 2.54], ["Al", 0.76, -16.18, -0.27], ["Al", 3.29, -11.72, 2.07], ["Al", 2.7, -12.16, 4.7], ["Al", 4.35, -14.24, 3.59], ["Al", -6.59, -19.9, 0.02], ["Al", 3.99, -11.32, -0.46], ["Al", -5.59, -15.65, -0.59], ["Al", -7.17, -17.39, 1.08], ["Al", -2.86, -16.52, -0.2], ["Al", -4.66, -16.17, 1.88], ["Al", -3.97, -7.68, -0.73], ["Al", 2.37, -17.06, -14.34], ["Al", 3.84, -14.26, -10.62], ["Al", -3.29, -6.0, -2.67], ["Al", -4.74, -8.16, -3.25], ["Al", -1.45, -3.14, -0.26], ["Al", 6.26, -12.75, -13.47], ["Al", 0.28, -4.07, -2.47], ["Al", -8.81, -9.8, -4.77], ["Al", -7.26, -8.56, -3.02], ["Al", -6.94, -14.47, 1.53], ["Al", -8.36, -15.65, -0.74], ["Al", 3.79, -18.44, -12.49], ["Al", -2.11, -12.25, 2.75], ["Al", 5.36, -19.3, -10.12], ["Al", 6.58, -17.56, -11.96], ["Al", 7.31, -17.22, -9.45], ["Al", 0.81, -6.43, 1.93], ["Al", 0.64, -8.3, -0.09], ["Al", -8.29, -10.81, -1.86], ["Al", -6.68, -13.27, -1.42], ["Al", -6.44, -11.8, 1.14], ["Al", -3.45, -16.23, 4.17], ["Al", 7.03, -19.48, -7.91], ["Al", 2.86, -9.45, -14.3], ["Al", 9.04, -21.39, -8.27], ["Al", 9.03, -19.69, -6.04], ["Al", 9.58, -18.56, -8.64], ["Al", -0.09, -12.13, 4.82], ["Al", -1.47, -25.44, -10.1], ["Al", -8.07, -18.76, 3.3], ["Al", -3.08, -14.15, -17.09], ["Al", -10.21, -8.76, -2.71], ["Al", 3.21, -24.7, -9.09], ["Al", -2.12, -12.9, -14.78], ["Al", -6.62, -5.93, -1.86], ["Y", -0.53, -15.59, -15.8], ["Y", 3.86, -12.26, -15.39], ["Y", -3.58, -15.32, -13.68], ["Y", 2.54, -19.09, -9.45], ["Y", -0.32, -20.47, -11.77], ["Y", 4.69, -17.7, -7.29], ["Y", 5.54, -14.57, -8.16], ["Y", 5.42, -11.77, -10.57], ["Y", -3.43, -19.06, -13.09], ["Y", -4.72, -17.46, -9.64], ["Y", -1.69, -16.97, -11.16], ["Y", 1.54, -16.36, -11.55], ["Y", -0.94, -24.49, -7.16], ["Y", 7.86, -16.61, -6.64], ["Y", -0.63, -18.94, -8.65], ["Y", 1.53, -22.22, -8.11], ["Y", 0.55, -20.01, -5.41], ["Y", -1.08, -13.93, -10.19], ["Y", -1.19, -10.94, -8.44], ["Y", 1.8, -12.83, -9.04], ["Y", 1.55, -10.39, -6.41], ["Y", 2.94, -7.35, -7.57], ["Y", 3.89, -8.36, -11.13], ["Y", -6.04, -12.49, -10.92], ["Y", -2.86, -11.93, -12.0], ["Y", -0.81, -21.62, -1.8], ["Y", -3.34, -18.74, -6.85], ["Y", -1.17, -17.51, -3.22], ["Y", 2.57, -14.49, -5.85], ["Y", 4.46, -13.32, -2.5], ["Y", 6.41, -13.26, -5.11], ["Y", -3.26, -14.6, -5.49], ["Y", 2.12, -18.55, -1.92], ["Y", 4.86, -16.64, -3.93], ["Y", 5.46, -13.65, 0.83], ["Y", -3.78, -19.34, -2.05], ["Y", -1.6, -8.79, -2.76], ["Y", 0.98, -4.65, -5.45], ["Y", -8.73, -9.99, -8.35], ["Y", -9.05, -12.38, -6.28], ["Y", -0.77, -18.61, 0.27], ["Y", -1.22, -14.42, -1.88], ["Y", 1.83, -13.33, -0.38], ["Y", 2.15, -9.86, -2.38], ["Y", -8.94, -14.56, -3.7], ["Y", 3.96, -7.9, -4.1], ["Y", -1.18, -12.06, -4.64], ["Y", -1.33, -15.14, 2.1], ["Y", 1.67, -15.28, 4.79], ["Y", -6.63, -17.79, -2.2], ["Y", -5.29, -10.47, -1.52], ["Y", -6.5, -11.92, -4.29], ["Y", -2.06, -9.8, 0.55], ["Y", -1.15, -6.11, -0.67], ["Y", 1.41, -3.67, 0.61], ["Y", 0.59, -1.23, -1.54], ["Y", -5.01, -18.82, 3.73], ["Y", -6.14, -8.94, -5.95], ["Y", 3.32, -21.43, -11.7], ["Y", -3.93, -13.35, 0.35], ["Y", 4.62, -15.28, -13.15], ["Y", 1.51, -9.52, 3.49], ["Y", 7.39, -14.58, -10.83], ["Y", -9.43, -13.0, 0.07], ["Y", 5.94, -22.06, -9.24], ["Y", -1.68, -23.75, -12.93], ["Y", 1.05, -23.95, -11.11], ["Y", 0.63, -11.69, -14.35]]}, "notes_on_the_results": {"doubts": ["In the relaxation up to 87% of a cell's atoms on sites moved by over 0.6 Å, so the lattice has partly rebuilt itself, and the name says only how it began.", "A cell changed its shape by 4%, which a film's surroundings might not allow."]}, "run_times": ["relaxations with the learned potential PET-MAD, and not DFT, 4 runs (204 atoms): 41 to 533 s each on 4 vCPUs (AMD EPYC).", "PBEsol relaxation, in VASP, 5 runs (204 atoms): 1,174 to 8,721 s each on 32 vCPUs (AMD EPYC, Intel Xeon).", "r²SCAN single point with optical matrix elements, in VASP, 6 runs (204 atoms): 2,313 to 6,463 s each on 32 vCPUs (AMD EPYC, Intel Xeon).", "PBEsol single point with optical matrix elements, in VASP, 6 runs (204 atoms): 1,279 to 3,624 s each on 32 vCPUs (AMD EPYC, Intel Xeon).", "LDA single point with optical matrix elements, in VASP, 6 runs (204 atoms): 1,243 to 3,119 s each on 32 vCPUs (AMD EPYC, Intel Xeon)."]}